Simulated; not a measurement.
{"step": "MoF5* + Si* → MoF4* + SiF*", "face": "Mo₅Si₃(110)", "about": "Part of a network of reactions for the thermal atomic layer deposition of Mo5Si3 on itself. The slab was cut from the crystal at rev-vdW-DF2's lattice (a = 9.661, c = 4.905 Å), and is 6.8 Å thick, with its lowest 39% of atoms held and Si outermost. In rev-vdW-DF2 it had the lowest surface energy of 18 endings of 3 low-index faces that aren't polar, each in its smallest cell, at chemical potentials midway between those of the film's equilibria with its two neighbouring solids. In rev-vdW-DF2's tests of this slab with Cl, CO and an adatom, a finer k-mesh than the energies' moved an energy of adsorption by up to 0.01 eV (0.7%), a wider cell (where the site was the same) by 0.010 eV (0.5%), and more held layers by 0.11 eV (5.8%), where the percentages are of those energies' mean size.", "method": "Plane-wave PAW DFT in our DFT code. rev-vdW-DF2 made the structures and vibrations, from starts that learned potentials proposed, and r²SCAN+rVV10, optB88-vdW and RPBE are single points on those structures. optB88-vdW is close kin to rev-vdW-DF2, so their agreement shows little, and RPBE has no dispersion, so it binds large fragments too weakly. A star marks what is adsorbed. Each fragment is alone in its cell on a clean face, where a film that grows is crowded and rough. Energies are electronic, with no zero-point energy unless they say so. The slab is Mo30Si24, with its lowest 21 atoms held, in a cell of 1.01 nm² by 25 Å, with a dipole correction. Its k-mesh is 2×2 shifted for structures and 3×3 for energies, which are extrapolated from a Gaussian smearing of 0.2 eV. Each energy had a search for lower electronic states. rev-vdW-DF2's also tested for a magnet, and the other methods have spin only where it found one. Wavenumbers are with the slab held still, so by the reduced mass the stretch of a bond to one of its atoms is too low, by up to about half where that atom is much the lighter. Reactants and products are each at their lowest found, and apart, from runs that aren't among those timed here. For a metal complex that any cycle doses, a whole silane, H2, O2, O3 and N2O, that is only among the forms in which it lands from the gas. Atoms count as bonded within 1.22 times the sum of their covalent radii plus 0.1 Å, and hollows of different stacking aren't told apart.", "search": "The learned potential PET-MAD began 18 scans and 40 guesses with the bonds half made, and refined the lowest, which it also tried at 24 other places. Another learned potential climbed from 32 copies of the lowest tops. DFT tried 3 of the lowest paths, and a lower one may exist. Moves between sites and conformers are taken to be faster than the step. One calculator jumped between all these structures, which is the likely cause of any warning on its trajectory's energy.", "known_errors": ["Against 15 barriers of small molecules on Ru, Rh, Ir and NiAl, derived from measurements (three are those of functionals that match molecular beams, one of them RPBE), the mean absolute error was 0.41 eV (46% of the mean size) in rev-vdW-DF2, 0.50 (55%) in r²SCAN+rVV10, 0.35 (39%) in optB88-vdW and 0.16 (18%) in RPBE. On average rev-vdW-DF2 put the 7 from the gas 0.56 eV (77%) too low, the 5 splittings on the surface 0.29 eV (31%) too low and the 3 recombinations 0.28 eV (22%) too high. In rev-vdW-DF2, 29 differences between them of over 0.2 eV (0.87 on average) were 58% off, and 86% had the right sign. So rev-vdW-DF2 missed our pass mark (0.2 eV and 25%, with differences under 50% off and 85% right in sign). RPBE met it. Trends between faces are barely tested. No measured case had a halogen, a precursor or a large ligand, or was on Mo or a silicide.", "In all 26 whole reactions that were checked against tabulated enthalpies (of metal halides, carbonyls and RuO₄), all four methods put the way from the gaseous precursor to the film too far uphill, by a mean 1.6 to 1.9 eV a molecule (47% to 57% of the mean size). Their spread doesn't show this error, and how it's shared among the steps is unknown.", "A random 162 steps were searched again on PET-MAD alone, about three times as hard and from another seed. In rev-vdW-DF2 its top was over 0.1 eV lower (about 14% of a typical barrier) in 24, and that much higher in 11. Only 10 of the lower ones were converged saddles that lead to the products, and those were at most 0.5 eV lower.", "As a test of the program alone, VASP made r²SCAN+rVV10 single points on the same structures for 1099 steps of smaller fragments without spin. Its barriers differed from our DFT code's by a mean 0.004 eV (0.6% of their mean size), and by at most 0.03."], "outcome": "The top is a saddle that was converged on DFT's forces, with a negative curvature along its mode. DFT relaxations from its two sides gave the structures before and after it. Those could stop at 0.05 eV/Å, so either may be a shelf and no true minimum.", "top_above_the_reactants_eV": {"r²SCAN+rVV10": 1.54, "optB88-vdW": 1.2, "RPBE": 1.17}, "reaction_energy_eV": {"rev-vdW-DF2": -0.66, "r²SCAN+rVV10": -0.56, "optB88-vdW": -0.71, "RPBE": -0.8, "range": "0.24 eV, 35% of their mean size (0.15 eV without RPBE)", "signs": "agree"}, "rates": {"about": "By transition-state theory, at kT/h over the highest in free energy of the top and the two sides, with no tunnelling, diffusion or count of equivalent paths. Where two fragments meet, a constant is per site, and is to be multiplied by both coverages. The adsorbate's atoms vibrate harmonically on a rigid slab, with imaginary modes and those under 50 cm⁻¹ raised to that, which understates the entropy of what is loosely bound.", "°C": [200, 300, 400], "forward": {"rev-vdW-DF2_zero_point_change_to_the_top_eV": -0.04, "rev-vdW-DF2_prefactor_over_the_top_at_300_°C_per_s": "2.6e+13", "log10_rate_constant_per_s": {"rev-vdW-DF2": [0.2, 2.6, 4.2], "r²SCAN+rVV10": [-2.7, 0.2, 2.2], "optB88-vdW": [1.0, 3.2, 4.8], "RPBE": [1.3, 3.4, 5.0], "range": [4.0, 3.2, 2.8], "range_without_RPBE": [3.7, 3.0, 2.6]}}, "backward": {"rev-vdW-DF2_zero_point_change_to_the_top_eV": -0.04, "rev-vdW-DF2_prefactor_over_the_top_at_300_°C_per_s": "4.1e+12", "log10_rate_constant_per_s": {"rev-vdW-DF2": [-7.6, -4.0, -1.5], "r²SCAN+rVV10": [-9.4, -5.6, -2.8], "optB88-vdW": [-7.4, -3.8, -1.4], "RPBE": [-8.1, -4.4, -1.9], "range": [2.0, 1.8, 1.4], "range_without_RPBE": [2.0, 1.8, 1.4]}}}, "in_rev-vdW-DF2": {"apart": {"MoF5*": "Mo to 1 Mo and 2 Si; F to 1 Mo; F to 1 Si (×2)", "Si*": "Si to 3 Mo and 3 Si", "MoF4*": "Mo to 1 Mo and 2 Si; F to 1 Si; F to 1 Mo", "SiF*": "Si to 2 Mo and 1 Si"}, "along_the_path": {"before": {"eV_against_the_top_on_the_structures_mesh": -0.24, "parting_Mo1–F5_Å": 1.91, "forming_F5–Si7_Å": 3.19, "bonded": "Mo to 1 Mo and 2 Si; F to 2 Mo; Si to 2 Mo and 1 Si"}, "top": {"eV_against_the_top_on_the_structures_mesh": 0.0, "parting_Mo1–F5_Å": 2.08, "forming_F5–Si7_Å": 2.16, "bonded": "Mo to 1 Mo and 2 Si; F to 2 Mo; Si to 2 Mo and 1 Si"}, "after": {"eV_against_the_top_on_the_structures_mesh": -1.92, "parting_Mo1–F5_Å": 4.69, "forming_F5–Si7_Å": 1.6, "bonded": "Mo to 1 Mo and 2 Si; F to 1 Mo; Si to 2 Mo and 1 Si"}}, "at_the_top": {"bonds_to_the_slab_Å": {"Mo1–Si(s)": [2.58, 2.73], "Mo1–Mo(s)": [2.9], "F6–Mo(s)": [2.15, 2.24], "Si7–Mo(s)": [2.46, 2.59], "Si7–Si(s)": [2.56]}, "own_bonds_Å": {"Mo1–F2": 1.9, "Mo1–F3": 1.86, "Mo1–F4": 1.9, "Mo1–F5": 2.08, "Mo1–F6": 2.2, "F5–Si7": 2.16}, "bader_charge_e": -0.75, "bader_charges_e": {"Mo1": 2.08, "F2": -0.6, "F3": -0.56, "F4": -0.57, "F5": -0.74, "F6": -0.7, "Si7": 0.34}, "work_function_eV": {"clean": 4.92, "with_it": 6.1}, "d_band_centre_of_the_bonded_atoms_when_clean_eV": -0.32, "largest_move_of_a_slab_atom_Å": 0.18, "wavenumbers_cm-1": "210i 51 66 82 116 130 139 158 177 188 226 239 258 275 287 299 305 372 569 604 645"}}, "run_times": ["a search for a fragment's poses with the learned potential PET-MAD (60 atoms): 789 s on 16 vCPUs (AMD EPYC).", "a search for a step's saddles with the learned potential PET-MAD (61 atoms): 1,816 s on 16 vCPUs (Intel Xeon).", "rev-vdW-DF2 search for a saddle and its ends in our DFT code, with the learned potential PET-MAD choosing the steps, 2 runs (61 atoms): 362 to 802 s each on 16 vCPUs (AMD EPYC).", "rev-vdW-DF2 relaxation of a slab in our DFT code (54 atoms): 20 s on 16 vCPUs (AMD EPYC).", "rev-vdW-DF2 single point on a slab in our DFT code, with a search for lower electronic states, 3 runs (54 to 61 atoms): 17 to 234 s each on 16 vCPUs (AMD EPYC, Intel Xeon).", "r²SCAN+rVV10 single point on a slab in our DFT code, with a search for lower electronic states, 2 runs (54 to 61 atoms): 51 to 200 s each on 16 vCPUs (AMD EPYC, Intel Xeon).", "optB88-vdW single point on a slab in our DFT code, with a search for lower electronic states, 2 runs (54 to 61 atoms): 41 to 42 s each on 16 vCPUs (Intel Xeon).", "RPBE single point on a slab in our DFT code, with a search for lower electronic states, 2 runs (54 to 61 atoms): 41 to 56 s each on 16 vCPUs (Intel Xeon).", "searches for saddles and their ends with a learned potential, and not DFT (61 atoms): 13 s on one shared H100.", "rev-vdW-DF2 force constants of an adsorbate by finite differences in our DFT code, 2 runs (61 atoms): 203 to 356 s each on 16 vCPUs (AMD EPYC, Intel Xeon)."]}